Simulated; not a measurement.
{"formula": "C15H13N3", "space_group": "P2_1", "property": "Bader charges", "method": {"name": "r²SCAN+rVV10, with Bader's analysis of the density", "program": "our DFT code", "known_error": "In our tests on over 100 crystals, our DFT code's and VASP's mean charges of an element differed by 0.01 e in the median, and by about 0.3 e at most, in perchlorates, where our DFT code's match a calculation with all the electrons."}, "notes": ["Sites are numbered by element in the order of the structure's list, and are given only where an element's atoms differ by 0.05 e or more.", "A Bader charge is not an oxidation state: in a salt it's usually smaller, and in an alloy it also counts how the atoms share the space.", "Our own script averages the atoms' charges, and gives any maximum of the density on a bond between two like atoms of a non-metal or metalloid to those atoms.", "The remaining notes are on the crystal's structure and ground state.", "In a crystal of molecules, the gap in r²SCAN+rVV10 was typically 35 to 45% narrower than by G₀W₀ in our tests."], "structure": {"cell": {"a": 7.809, "b": 5.607, "c": 13.466, "beta": 99.9}, "sites": [["C", "2a", 0.0251, 0, 0.323], ["C", "2a", 0.052, 0.9266, 0.589], ["C", "2a", 0.1141, 0.3869, 0.3905], ["C", "2a", 0.1528, 0.1733, 0.3466], ["C", "2a", 0.1408, 0.5393, 0.6562], ["C", "2a", 0.1537, 0.9604, 0.9808], ["C", "2a", 0.1668, 0.8062, 0.9014], ["C", "2a", 0.1802, 0.7526, 0.6121], ["C", "2a", 0.2332, 0.9041, 0.0784], ["C", "2a", 0.2605, 0.5948, 0.9205], ["C", "2a", 0.3285, 0.6927, 0.0978], ["C", "2a", 0.3416, 0.5389, 0.0176], ["C", "2a", 0.3602, 0.797, 0.5901], ["C", "2a", 0.4124, 0.631, 0.1998], ["C", "2a", 0.4879, 0.4184, 0.2366], ["H", "2a", 0.0558, 0.8341, 0.2885], ["H", "2a", 0.0819, 0.0919, 0.5538], ["H", "2a", 0.0795, 0.1241, 0.9671], ["H", "2a", 0.1036, 0.8491, 0.8253], ["H", "2a", 0.2139, 0.522, 0.4094], ["H", "2a", 0.2198, 1.0228, 0.1402], ["H", "2a", 0.2404, 0.4035, 0.6728], ["H", "2a", 0.2813, 0.138, 0.3303], ["H", "2a", 0.2705, 0.4722, 0.8595], ["H", "2a", 0.3569, 0.8834, 0.5172], ["H", "2a", 0.4162, 0.3753, 0.0309], ["H", "2a", 0.4325, 0.6302, 0.5911], ["H", "2a", 0.4957, 0.7478, 0.7973], ["N", "2a", 0.4272, 0.7868, 0.2785], ["N", "2a", 0.4574, 0.9583, 0.6645], ["N", "2a", 0.4941, 0.1821, 0.6395]], "relaxed_in": "r²SCAN+rVV10", "starting_structure": "a measured one from the Crystallography Open Database"}, "values": {"mean_charges_e": {"C": 0.05, "H": 0.07, "N": -0.55}, "charges_of_unlike_sites_e": {"C1": -0.04, "C2": -0.05, "C3": -0.05, "C4": -0.05, "C5": -0.05, "C6": -0.04, "C7": -0.05, "C8": -0.03, "C9": -0.04, "C10": -0.05, "C11": 0.0, "C12": -0.04, "C13": 0.33, "C14": 0.47, "C15": 0.41, "H1": 0.06, "H2": 0.07, "H3": 0.07, "H4": 0.06, "H5": 0.06, "H6": 0.06, "H7": 0.06, "H8": 0.08, "H9": 0.05, "H10": 0.09, "H11": 0.06, "H12": 0.08, "H13": 0.14, "N1": -0.66, "N2": -0.86, "N3": -0.12}, "mean_basin_volumes_Å3": {"C": 10.9, "H": 6.3, "N": 12.5}}, "ground_state": {"method": "r²SCAN+rVV10", "program": "our DFT code", "energy_above_hull_meV_per_atom": 213, "magnetic_order": "none"}, "notes_on_the_results": {"notes": ["The basins leave out 2% of the cell, where the density is under 0.001 electrons per bohr³.", "The remaining notes are on the crystal's structure and ground state.", "Its volume ends 7% smaller than in the measured structure from which it began. The calculation leaves out thermal and zero-point expansion."]}, "run_times": {"this_property": ["Our DFT code, r²SCAN+rVV10 single point with Bader charges (62 atoms, 72 k-points): 92 s on 16 vCPUs (Intel Xeon)."]}}